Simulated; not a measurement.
{"pair": "Mn–Pt", "atomic_numbers": [25, 78], "series": ["Short-range repulsion between Mn and another atom", "Short-range repulsion between Pt and another atom"], "about": "The energy of two neutral atoms as they're pushed together, over that of the separate atoms in the same method. It sets how an ion scatters and slows in plasma etching, sputtering and implantation. Each value is that of the lowest electronic state found with the nuclei at rest. A real collision can be too fast to stay in that state, and can eject electrons, and in a solid the neighbours change the last few eV.", "method": "All-electron calculations in PySCF, spin-unrestricted, with scalar relativity (spin-free X2C), Gaussian nuclei, density fitting and no spin–orbit coupling. The basis is Dyall's uncontracted all-electron triple-zeta one, to which we added even-tempered diffuse functions, and d and f functions in its gaps. It has no counterpoise correction. Of the functionals, r²SCAN is the main one, and only ωB97M-V has a term for dispersion.", "search": "At each distance r²SCAN searched the spins and the numbers of filled σ, π, δ and φ orbitals, in the like double-zeta basis, with real orbitals and the symmetry C2v. It moved one electron at a time, tried the neighbouring distances' configurations and orbitals, and tried opposite spins on the two atoms. The other methods ranked up to twelve of its configurations within 2 eV of its lowest, in that basis. Its own lowest few and each of theirs were then run in the triple-zeta basis, where each method gives its lowest. They all start from r²SCAN's orbitals, so they can miss a state that it puts higher or lacks, as where Hartree–Fock would part the two spins further, or slide into another of the same symmetry. No solution's stability was tested, so one may be a saddle point, and too high. For each free atom, up to eight within 2 eV were run in every method. A d-block atom was also run from every high-spin filling of its s and d orbitals, and of their hybrids. Under about 100 eV, Hartree–Fock then made a like search of its own for the pair, and gives the lower of its two results. MP2 and CCSD(T) weren't run on that search's states.", "correlated_methods": "CCSD(T) is unrestricted MP2 in the triple-zeta basis, plus the difference between CCSD(T) and MP2 in the double-zeta one, without its highest empty orbitals. For the pair it's the lowest over the configurations that are lowest in r²SCAN, ωB97M-V or MP2. A run with an amplitude over 0.6 has broken down, and isn't counted, for the pair or for an atom. CCSD(T) also needs the same Hartree–Fock determinant in both bases. So under 100 eV it isn't given where a jump in the difference between their MP2 correlation energies suggests otherwise, as at about 0.2% of points. MP2 and CCSD(T) correlate the outer 17 of the 103 electrons, and are given only at distances where a gap still lies between those and the rest. In MP2 tests of four heavy pairs that freeze shallow shells, that raised the repulsion by up to 4% at 20 to 110 eV, and by up to 16% at a few eV.", "formulas": "ZBL, Kr–C and Molière aren't calculations of this pair. They're the general screened Coulomb formulas that simulators of sputtering and implantation use, with the last two on Firsov's screening length, as in SDTrimSP's manual (Mutzke et al., report IPP 2019-02).", "numerical_checks": "A sample of 89 pairs was searched again, about twice as widely. Atoms with open d shells are the hardest to search, and there is one such atom in 39 of those pairs, and two in 14. Of the sample's 1845 distances, the second search was over 0.05 eV lower at 5 (at worst by 0.08 eV, for Mg–La at 2.2 Å, or 4% of its energy of 2.11 eV), and the first at 4 (at worst by 0.12 eV, for Br–Zr at 2 Å, or 7.1% of its energy of -1.67 eV). At 24 test geometries of 12 pairs, a much finer grid, exact integrals on the same density, and dropping fewer nearly dependent functions each moved r²SCAN's repulsion by at most 0.004 eV, and at most 0.7%.", "lab_check": "This sort of pair hasn't been checked against measurements, which we have only for pairs of noble gases. Pairs of noble gases missed our check against 26 curves of 14 pairs, which were fitted to the scattering of fast beams between 1954 and 1974, and mostly come from one review (Leonas, Sov. Phys. Usp. 15, 266 (1973)). At the middles of those curves, from 0.4 to 78 eV, r²SCAN's closest approach is off by a mean 5.4% (the mark was 5%, the signed mean is +3.7% and the worst 13%), CCSD(T)'s by 5.4% and the ZBL formula's by 9.7%. In its changes between pairs, of a mean 0.61 Å, r²SCAN is off by 21% (the mark was a third), with the right sign in 219 of the 222 over 0.1 Å.", "doubts": ["All the methods lack spin–orbit coupling, which is strong in Pt. In rough tests of six pairs with W, Pt, Pb or Bi (smeared r²SCAN without spin, in the double-zeta basis), it raised the repulsion by 8 to 48% at 2 to 5 eV, and moved it by up to 5% near 35 eV, and by at most 0.6% over 200 eV. So the last few eV are probably too low, and the free atom's spin needn't be the real one's.", "Some of these results are doubtful; see the notes after them."], "free_atoms_in_r²SCAN": {"Mn": {"spin": 5, "highest_filled_level_eV": -4.55}, "Pt": {"spin": 2, "highest_filled_level_eV": -5.54}}, "energies_eV": [{"distance_Å": 0.3, "r²SCAN": 10698.3, "LDA": 10675.7, "PBE0": 10693.2, "ωB97M-V": 10698.0, "Hartree–Fock": 10708.0, "MP2": 10702.8, "CCSD(T)": 10703.7, "ZBL": 11581.5, "Kr–C": 10665.4, "Molière": 11444.2}, {"distance_Å": 0.35, "r²SCAN": 7097.7, "LDA": 7078.9, "PBE0": 7094.0, "ωB97M-V": 7097.9, "Hartree–Fock": 7107.7, "MP2": 7102.0, "CCSD(T)": 7102.9, "ZBL": 7736.2, "Kr–C": 7087.8, "Molière": 7970.5}, {"distance_Å": 0.4, "r²SCAN": 4813.2, "LDA": 4798.9, "PBE0": 4810.6, "ωB97M-V": 4813.7, "Hartree–Fock": 4819.7, "ZBL": 5349.9, "Kr–C": 4866.0, "Molière": 5721.3}, {"distance_Å": 0.45, "r²SCAN": 3370.2, "LDA": 3358.3, "PBE0": 3368.4, "ωB97M-V": 3371.1, "Hartree–Fock": 3376.0, "ZBL": 3803.6, "Kr–C": 3429.7, "Molière": 4195.8}, {"distance_Å": 0.5, "r²SCAN": 2426.9, "LDA": 2416.8, "PBE0": 2425.7, "ωB97M-V": 2428.3, "Hartree–Fock": 2432.9, "ZBL": 2765.7, "Kr–C": 2470.6, "Molière": 3125.8}, {"distance_Å": 0.6, "r²SCAN": 1318.4, "LDA": 1310.4, "PBE0": 1318.0, "ωB97M-V": 1320.3, "Hartree–Fock": 1325.9, "ZBL": 1540.9, "Kr–C": 1350.6, "Molière": 1793.6}, {"distance_Å": 0.7, "r²SCAN": 725.5, "LDA": 719.8, "PBE0": 725.4, "ωB97M-V": 727.1, "Hartree–Fock": 731.4, "ZBL": 904.9, "Kr–C": 778.6, "Molière": 1061.6}, {"distance_Å": 0.8, "r²SCAN": 411.5, "LDA": 407.1, "PBE0": 411.8, "ωB97M-V": 413.1, "Hartree–Fock": 417.2, "ZBL": 552.6, "Kr–C": 466.5, "Molière": 642.0}, {"distance_Å": 0.9, "r²SCAN": 241.6, "LDA": 237.9, "PBE0": 242.0, "ωB97M-V": 243.1, "Hartree–Fock": 247.8, "MP2": 243.5, "CCSD(T)": 244.3, "ZBL": 348.0, "Kr–C": 287.4, "Molière": 394.5}, {"distance_Å": 1.0, "r²SCAN": 145.1, "LDA": 141.7, "PBE0": 145.6, "ωB97M-V": 146.5, "Hartree–Fock": 151.9, "MP2": 146.6, "CCSD(T)": 147.8, "ZBL": 224.8, "Kr–C": 180.9, "Molière": 245.5}, {"distance_Å": 1.1, "r²SCAN": 88.09, "LDA": 84.74, "PBE0": 88.82, "ωB97M-V": 89.6, "Hartree–Fock": 95.55, "MP2": 89.02, "CCSD(T)": 90.69, "ZBL": 148.5, "Kr–C": 115.6, "Molière": 154.3}, {"distance_Å": 1.2, "r²SCAN": 53.65, "LDA": 50.13, "PBE0": 54.27, "ωB97M-V": 54.89, "Hartree–Fock": 61.77, "MP2": 53.68, "CCSD(T)": 55.7, "ZBL": 100.1, "Kr–C": 74.76, "Molière": 97.8}, {"distance_Å": 1.3, "r²SCAN": 32.52, "LDA": 29.13, "PBE0": 33.29, "ωB97M-V": 33.85, "Hartree–Fock": 41.41, "MP2": 32.12, "CCSD(T)": 34.38, "ZBL": 68.69, "Kr–C": 48.81, "Molière": 62.42}, {"distance_Å": 1.4, "r²SCAN": 19.44, "LDA": 16.51, "PBE0": 20.66, "ωB97M-V": 21.23, "Hartree–Fock": 27.44, "MP2": 19.08, "CCSD(T)": 21.45, "ZBL": 47.92, "Kr–C": 32.11, "Molière": 40.08}, {"distance_Å": 1.5, "r²SCAN": 10.53, "LDA": 8.405, "PBE0": 11.89, "ωB97M-V": 12.77, "Hartree–Fock": 18.16, "MP2": 11.32, "CCSD(T)": 12.78, "ZBL": 33.94, "Kr–C": 21.25, "Molière": 25.87}, {"distance_Å": 1.6, "r²SCAN": 4.887, "LDA": 2.927, "PBE0": 6.224, "ωB97M-V": 7.09, "Hartree–Fock": 11.97, "MP2": 6.97, "CCSD(T)": 7.023, "ZBL": 24.36, "Kr–C": 14.14, "Molière": 16.77}, {"distance_Å": 1.8, "r²SCAN": -0.895, "LDA": -2.578, "PBE0": 0.23, "ωB97M-V": 0.972, "Hartree–Fock": 4.781, "MP2": 0.681, "CCSD(T)": 0.772, "ZBL": 13.01, "Kr–C": 6.334, "Molière": 7.125}, {"distance_Å": 2.0, "r²SCAN": -2.965, "LDA": -4.424, "PBE0": -2.081, "ωB97M-V": -1.452, "Hartree–Fock": 1.492, "MP2": -1.714, "CCSD(T)": -1.706, "ZBL": 7.228, "Kr–C": 2.875, "Molière": 3.066}], "closest_approach": {"about": "The turning point of a head-on collision with that energy in the centre-of-mass frame, by interpolating each method's energies.", "values": [{"energy_eV": 1, "distance_Å": {"r²SCAN": 1.71, "LDA": 1.65, "PBE0": 1.76, "ωB97M-V": 1.798, "MP2": 1.784, "CCSD(T)": 1.788, "ZBL": 2.746, "Kr–C": 2.272, "Molière": 2.269}, "formulas'_errors_in_%_of_r²SCAN's_distance": {"ZBL": 60.6, "Kr–C": 32.8, "Molière": 32.7}, "of_the_methods_but_Hartree–Fock": {"spread_in_%_of_r²SCAN's_distance": 8.7, "against_ZBL": "all stop the atoms closer together"}}, {"energy_eV": 3, "distance_Å": {"r²SCAN": 1.647, "LDA": 1.598, "PBE0": 1.684, "ωB97M-V": 1.712, "Hartree–Fock": 1.885, "MP2": 1.706, "CCSD(T)": 1.707, "ZBL": 2.319, "Kr–C": 1.989, "Molière": 2.005}, "formulas'_errors_in_%_of_r²SCAN's_distance": {"ZBL": 40.8, "Kr–C": 20.8, "Molière": 21.8}, "of_the_methods_but_Hartree–Fock": {"spread_in_%_of_r²SCAN's_distance": 6.9, "against_ZBL": "all stop the atoms closer together"}}, {"energy_eV": 10, "distance_Å": {"r²SCAN": 1.508, "LDA": 1.477, "PBE0": 1.529, "ωB97M-V": 1.544, "Hartree–Fock": 1.641, "MP2": 1.526, "CCSD(T)": 1.543, "ZBL": 1.888, "Kr–C": 1.686, "Molière": 1.72}, "formulas'_errors_in_%_of_r²SCAN's_distance": {"ZBL": 25.2, "Kr–C": 11.8, "Molière": 14.1}, "of_the_methods_but_Hartree–Fock": {"spread_in_%_of_r²SCAN's_distance": 4.4, "against_ZBL": "all stop the atoms closer together"}}, {"energy_eV": 30, "distance_Å": {"r²SCAN": 1.316, "LDA": 1.295, "PBE0": 1.322, "ωB97M-V": 1.326, "Hartree–Fock": 1.378, "MP2": 1.313, "CCSD(T)": 1.329, "ZBL": 1.537, "Kr–C": 1.416, "Molière": 1.466}, "formulas'_errors_in_%_of_r²SCAN's_distance": {"ZBL": 16.8, "Kr–C": 7.6, "Molière": 11.4}, "of_the_methods_but_Hartree–Fock": {"spread_in_%_of_r²SCAN's_distance": 2.6, "against_ZBL": "all stop the atoms closer together"}}, {"energy_eV": 100, "distance_Å": {"r²SCAN": 1.074, "LDA": 1.068, "PBE0": 1.076, "ωB97M-V": 1.078, "Hartree–Fock": 1.09, "MP2": 1.077, "CCSD(T)": 1.08, "ZBL": 1.2, "Kr–C": 1.133, "Molière": 1.195}, "formulas'_errors_in_%_of_r²SCAN's_distance": {"ZBL": 11.7, "Kr–C": 5.4, "Molière": 11.2}, "of_the_methods_but_Hartree–Fock": {"spread_in_%_of_r²SCAN's_distance": 1.1, "against_ZBL": "all stop the atoms closer together"}}, {"energy_eV": 300, "distance_Å": {"r²SCAN": 0.859, "LDA": 0.856, "PBE0": 0.859, "ωB97M-V": 0.86, "Hartree–Fock": 0.863, "ZBL": 0.933, "Kr–C": 0.891, "Molière": 0.957}, "formulas'_errors_in_%_of_r²SCAN's_distance": {"ZBL": 8.7, "Kr–C": 3.8, "Molière": 11.5}, "of_the_methods_but_Hartree–Fock": {"spread_in_%_of_r²SCAN's_distance": 0.4, "against_ZBL": "all stop the atoms closer together"}}, {"energy_eV": 1000, "distance_Å": {"r²SCAN": 0.646, "LDA": 0.645, "PBE0": 0.646, "ωB97M-V": 0.646, "Hartree–Fock": 0.647, "ZBL": 0.681, "Kr–C": 0.654, "Molière": 0.712}, "formulas'_errors_in_%_of_r²SCAN's_distance": {"ZBL": 5.4, "Kr–C": 1.2, "Molière": 10.2}, "of_the_methods_but_Hartree–Fock": {"spread_in_%_of_r²SCAN's_distance": 0.2, "against_ZBL": "all stop the atoms closer together"}}, {"energy_eV": 3000, "distance_Å": {"r²SCAN": 0.4674, "LDA": 0.4668, "PBE0": 0.4673, "ωB97M-V": 0.4674, "Hartree–Fock": 0.4676, "ZBL": 0.4869, "Kr–C": 0.47, "Molière": 0.507}, "formulas'_errors_in_%_of_r²SCAN's_distance": {"ZBL": 4.2, "Kr–C": 0.6, "Molière": 8.5}, "of_the_methods_but_Hartree–Fock": {"spread_in_%_of_r²SCAN's_distance": 0.1, "against_ZBL": "all stop the atoms closer together"}}]}, "momentum_transfer_cross_section": {"about": "The classical scattering integral of 1 − cos θ over the impact area, at that energy in the centre-of-mass frame, by our own quadrature. A calculated curve counts only where it's positive, so the pair's attraction is left out. The nuclear stopping is the energy that the moving atom loses to one at rest, integrated over the impact area, and so is that area times half its loss in a head-on collision. It's for the elements' mean masses, and leaves out electronic stopping.", "values": [{"energy_eV": 100, "area_Å²": {"r²SCAN": 4.15, "LDA": 4.08, "PBE0": 4.16, "ωB97M-V": 4.17, "MP2": 4.14, "CCSD(T)": 4.19, "ZBL": 5.24, "Kr–C": 4.62, "Molière": 5.07}, "formulas'_errors_in_%_of_r²SCAN's_area": {"ZBL": 26.2, "Kr–C": 11.2, "Molière": 22.0}, "nuclear_stopping": {"Mn on Pt": {"energy_in_the_laboratory_eV": 128, "eV_Å²": {"r²SCAN": 183.0, "ZBL": 230.0}}, "Pt on Mn": {"energy_in_the_laboratory_eV": 455, "eV_Å²": {"r²SCAN": 648.0, "ZBL": 818.0}}}}, {"energy_eV": 300, "area_Å²": {"r²SCAN": 2.71, "LDA": 2.69, "PBE0": 2.71, "ωB97M-V": 2.71, "ZBL": 3.24, "Kr–C": 2.94, "Molière": 3.35}, "formulas'_errors_in_%_of_r²SCAN's_area": {"ZBL": 19.5, "Kr–C": 8.5, "Molière": 23.5}, "nuclear_stopping": {"Mn on Pt": {"energy_in_the_laboratory_eV": 384, "eV_Å²": {"r²SCAN": 357.0, "ZBL": 427.0}}, "Pt on Mn": {"energy_in_the_laboratory_eV": 1365, "eV_Å²": {"r²SCAN": 1270.0, "ZBL": 1520.0}}}}, {"energy_eV": 1000, "area_Å²": {"r²SCAN": 1.57, "LDA": 1.57, "PBE0": 1.57, "ωB97M-V": 1.57, "ZBL": 1.78, "Kr–C": 1.64, "Molière": 1.93}, "formulas'_errors_in_%_of_r²SCAN's_area": {"ZBL": 13.3, "Kr–C": 4.3, "Molière": 23.0}, "nuclear_stopping": {"Mn on Pt": {"energy_in_the_laboratory_eV": 1282, "eV_Å²": {"r²SCAN": 691.0, "ZBL": 784.0}}, "Pt on Mn": {"energy_in_the_laboratory_eV": 4551, "eV_Å²": {"r²SCAN": 2460.0, "ZBL": 2780.0}}}}, {"energy_eV": 3000, "area_Å²": {"r²SCAN": 0.873, "LDA": 0.871, "PBE0": 0.872, "ωB97M-V": 0.873, "ZBL": 0.951, "Kr–C": 0.883, "Molière": 1.04}, "formulas'_errors_in_%_of_r²SCAN's_area": {"ZBL": 8.9, "Kr–C": 1.1, "Molière": 19.5}, "nuclear_stopping": {"Mn on Pt": {"energy_in_the_laboratory_eV": 3845, "eV_Å²": {"r²SCAN": 1150.0, "ZBL": 1250.0}}, "Pt on Mn": {"energy_in_the_laboratory_eV": 13653, "eV_Å²": {"r²SCAN": 4090.0, "ZBL": 4450.0}}}}]}, "electronic_states": {"about": "In r²SCAN. The screening is the energy as a share of the bare nuclei's repulsion. The spin is the excess of electrons with one spin over those with the other, or 2S. Where S² is well over S(S + 1), the determinant mixes several spin states, and its spin needn't be the true ground state's. Other methods' spins are given where their lowest configuration's differs. A dipole is positive if the second atom's end is. The next configuration's energy is over the lowest's, and is given only where one that was run lies within 1 eV. It has to differ in its numbers of σ, π, δ or φ electrons, or of doubly filled orbitals.", "values": [{"distance_Å": 0.3, "screening": 0.114, "electrons": "35 σ, 44 π, 20 δ, 4 φ", "spin": 1, "S²": 0.76, "highest_filled_level_eV": -5.61, "dipole_D": -1.18, "next_configuration_eV": 0.46, "starts_tried": 6}, {"distance_Å": 0.35, "screening": 0.0885, "electrons": "36 σ, 43 π, 20 δ, 4 φ", "spin": 1, "S²": 0.75, "highest_filled_level_eV": -6.04, "dipole_D": -0.32, "next_configuration_eV": 0.6, "starts_tried": 6}, {"distance_Å": 0.4, "screening": 0.0686, "electrons": "37 σ, 42 π, 20 δ, 4 φ", "spin": 3, "S²": 3.76, "highest_filled_level_eV": -4.39, "dipole_D": 1.2, "next_configuration_eV": 0.43, "starts_tried": 12}, {"distance_Å": 0.45, "screening": 0.054, "electrons": "37 σ, 42 π, 20 δ, 4 φ", "spin": 3, "S²": 3.76, "highest_filled_level_eV": -4.37, "dipole_D": 1.91, "next_configuration_eV": 0.71, "starts_tried": 12}, {"distance_Å": 0.5, "screening": 0.0432, "electrons": "37 σ, 42 π, 20 δ, 4 φ", "spin": 3, "S²": 3.76, "highest_filled_level_eV": -4.16, "dipole_D": 2.7, "next_configuration_eV": 0.78, "starts_tried": 13}, {"distance_Å": 0.6, "screening": 0.0282, "electrons": "37 σ, 42 π, 20 δ, 4 φ", "spin": 3, "S²": 3.76, "highest_filled_level_eV": -4.34, "dipole_D": -0.55, "next_configuration_eV": 0.56, "starts_tried": 21}, {"distance_Å": 0.7, "screening": 0.0181, "electrons": "38 σ, 42 π, 19 δ, 4 φ", "spin": 3, "S²": 3.79, "highest_filled_level_eV": -4.52, "dipole_D": -1.98, "next_configuration_eV": 0.75, "starts_tried": 26}, {"distance_Å": 0.8, "screening": 0.0117, "electrons": "38 σ, 42 π, 19 δ, 4 φ", "spin": 3, "S²": 3.79, "highest_filled_level_eV": -4.07, "dipole_D": -1.82, "next_configuration_eV": 0.97, "starts_tried": 26}, {"distance_Å": 0.9, "screening": 0.00774, "electrons": "38 σ, 42 π, 19 δ, 4 φ", "spin": 3, "S²": 3.8, "highest_filled_level_eV": -4.17, "dipole_D": -1.79, "next_configuration_eV": 0.89, "starts_tried": 26}, {"distance_Å": 1.0, "screening": 0.00517, "electrons": "38 σ, 42 π, 19 δ, 4 φ", "spin": 3, "S²": 3.8, "highest_filled_level_eV": -4.29, "dipole_D": -1.71, "next_configuration_eV": 0.6, "starts_tried": 28}, {"distance_Å": 1.1, "screening": 0.00345, "electrons": "38 σ, 42 π, 19 δ, 4 φ", "spin": 3, "S²": 3.8, "highest_filled_level_eV": -4.17, "dipole_D": -1.42, "spin_in_other_methods": {"LDA": 1, "MP2": 1}, "next_configuration_eV": 0.2, "starts_tried": 26}, {"distance_Å": 1.2, "screening": 0.00229, "electrons": "39 σ, 40 π, 20 δ, 4 φ", "spin": 1, "S²": 0.75, "highest_filled_level_eV": -3.02, "dipole_D": 0.85, "spin_in_other_methods": {"Hartree–Fock": 3}, "next_configuration_eV": 0.09, "starts_tried": 38}, {"distance_Å": 1.3, "screening": 0.00151, "electrons": "39 σ, 40 π, 20 δ, 4 φ", "spin": 1, "S²": 0.75, "highest_filled_level_eV": -3.12, "dipole_D": 0.81, "spin_in_other_methods": {"Hartree–Fock": 3}, "next_configuration_eV": 0.2, "starts_tried": 40}, {"distance_Å": 1.4, "screening": 0.000969, "electrons": "39 σ, 42 π, 18 δ, 4 φ", "spin": 5, "S²": 8.77, "highest_filled_level_eV": -4.25, "dipole_D": 0.47, "spin_in_other_methods": {"LDA": 1, "PBE0": 3, "ωB97M-V": 1, "MP2": 1, "CCSD(T)": 1}, "next_configuration_eV": 0.01, "starts_tried": 41}, {"distance_Å": 1.5, "screening": 0.000563, "electrons": "39 σ, 42 π, 18 δ, 4 φ", "spin": 5, "S²": 8.79, "highest_filled_level_eV": -4.35, "dipole_D": -0.18, "spin_in_other_methods": {"MP2": 1}, "next_configuration_eV": 0.63, "starts_tried": 31}, {"distance_Å": 1.6, "screening": 0.000278, "electrons": "39 σ, 42 π, 18 δ, 4 φ", "spin": 5, "S²": 8.8, "highest_filled_level_eV": -4.42, "dipole_D": -0.73, "starts_tried": 31}, {"distance_Å": 1.8, "screening": -5.74e-05, "electrons": "39 σ, 42 π, 18 δ, 4 φ", "spin": 5, "S²": 8.81, "highest_filled_level_eV": -4.57, "dipole_D": -1.87, "starts_tried": 34}, {"distance_Å": 2.0, "screening": -0.000211, "electrons": "39 σ, 42 π, 18 δ, 4 φ", "spin": 5, "S²": 8.83, "highest_filled_level_eV": -4.69, "dipole_D": -2.83, "starts_tried": 33}]}, "convergence_with_the_basis": [{"distance_Å": 0.45, "r²SCAN_eV": {"double_zeta": 3415.0, "triple_zeta": 3370.2, "quadruple_zeta": 3366.0}, "triple_over_quadruple_in_%": 0.1}, {"distance_Å": 0.9, "r²SCAN_eV": {"double_zeta": 247.2, "triple_zeta": 241.6, "quadruple_zeta": 240.4}, "triple_over_quadruple_in_%": 0.5}, {"distance_Å": 1.3, "r²SCAN_eV": {"double_zeta": 33.51, "triple_zeta": 32.52, "quadruple_zeta": 32.36}, "triple_over_quadruple_in_%": 0.5}, {"distance_Å": 1.6, "r²SCAN_eV": {"double_zeta": 5.017, "triple_zeta": 4.887, "quadruple_zeta": 4.851}, "triple_over_quadruple_in_%": 0.7}], "against_VASP": {"about": "How close VASP's PAW files can come. These are other runs than those above: r²SCAN without spin and with Fermi smearing of 0.3 eV, for the pair and its atoms, so that both codes treat spin and occupations alike. The values are free energies. VASP had its PBE-made files, a cubic box of 11 Å and the stated cutoff. Its error is against PySCF with all electrons, and includes those of its frozen cores, its overlapping spheres, its cutoff and its box, and that of PySCF's basis. The box's reached 3.5% in tests with Cs, at 3 eV. VASP's error is given as a percentage only where the all-electron repulsion is over 3 eV. A null is a run that didn't converge or finish, as VASP's may not where its spheres overlap far.", "values": [{"distance_Å": 1.0, "all_electrons_eV": 140.6, "VASP_eV": {"Mn and Pt at 400 eV": 39.0, "Mn_pv and Pt_pv at 400 eV": 150.5, "Mn_sv_GW and Pt_sv_GW at 900 eV": 183.7}, "error_in_%": {"Mn and Pt at 400 eV": -72.3, "Mn_pv and Pt_pv at 400 eV": 7.0, "Mn_sv_GW and Pt_sv_GW at 900 eV": 30.6}}, {"distance_Å": 1.1, "all_electrons_eV": 83.29, "VASP_eV": {"Mn and Pt at 400 eV": 21.1, "Mn_pv and Pt_pv at 400 eV": 90.18, "Mn_sv_GW and Pt_sv_GW at 900 eV": 106.1}, "error_in_%": {"Mn and Pt at 400 eV": -74.7, "Mn_pv and Pt_pv at 400 eV": 8.3, "Mn_sv_GW and Pt_sv_GW at 900 eV": 27.4}}, {"distance_Å": 1.2, "all_electrons_eV": 48.69, "VASP_eV": {"Mn and Pt at 400 eV": 11.94, "Mn_pv and Pt_pv at 400 eV": 53.87, "Mn_sv_GW and Pt_sv_GW at 900 eV": 59.65}, "error_in_%": {"Mn and Pt at 400 eV": -75.5, "Mn_pv and Pt_pv at 400 eV": 10.6, "Mn_sv_GW and Pt_sv_GW at 900 eV": 22.5}}, {"distance_Å": 1.3, "all_electrons_eV": 27.72, "VASP_eV": {"Mn and Pt at 400 eV": 7.365, "Mn_pv and Pt_pv at 400 eV": 31.59, "Mn_sv_GW and Pt_sv_GW at 900 eV": 32.38}, "error_in_%": {"Mn and Pt at 400 eV": -73.4, "Mn_pv and Pt_pv at 400 eV": 14.0, "Mn_sv_GW and Pt_sv_GW at 900 eV": 16.8}}, {"distance_Å": 1.4, "all_electrons_eV": 14.93, "VASP_eV": {"Mn and Pt at 400 eV": 4.587, "Mn_pv and Pt_pv at 400 eV": 17.67, "Mn_sv_GW and Pt_sv_GW at 900 eV": 16.69}, "error_in_%": {"Mn and Pt at 400 eV": -69.3, "Mn_pv and Pt_pv at 400 eV": 18.4, "Mn_sv_GW and Pt_sv_GW at 900 eV": 11.8}}, {"distance_Å": 1.5, "all_electrons_eV": 7.016, "VASP_eV": {"Mn and Pt at 400 eV": 2.25, "Mn_pv and Pt_pv at 400 eV": 8.838, "Mn_sv_GW and Pt_sv_GW at 900 eV": 7.66}, "error_in_%": {"Mn and Pt at 400 eV": -67.9, "Mn_pv and Pt_pv at 400 eV": 26.0, "Mn_sv_GW and Pt_sv_GW at 900 eV": 9.2}}, {"distance_Å": 1.6, "all_electrons_eV": 2.078, "VASP_eV": {"Mn and Pt at 400 eV": 0.075, "Mn_pv and Pt_pv at 400 eV": 3.19, "Mn_sv_GW and Pt_sv_GW at 900 eV": 2.338}}, {"distance_Å": 1.8, "all_electrons_eV": -2.842, "VASP_eV": {"Mn and Pt at 400 eV": -3.129, "Mn_pv and Pt_pv at 400 eV": -2.54, "Mn_sv_GW and Pt_sv_GW at 900 eV": -2.775}}, {"distance_Å": 2.0, "all_electrons_eV": -4.391, "VASP_eV": {"Mn and Pt at 400 eV": -4.42, "Mn_pv and Pt_pv at 400 eV": -4.318, "Mn_sv_GW and Pt_sv_GW at 900 eV": -4.362}}, {"distance_Å": 2.2, "all_electrons_eV": -4.465, "VASP_eV": {"Mn and Pt at 400 eV": -4.449, "Mn_pv and Pt_pv at 400 eV": -4.439, "Mn_sv_GW and Pt_sv_GW at 900 eV": -4.444}}]}, "notes_on_the_results": {"doubts": ["At 1.8, 2 Å a coupled-cluster amplitude is over 0.25, so one determinant describes the pair poorly, and MP2 and CCSD(T) are less sure there.", "At 1.4 Å MP2 is over 1.5 eV and over 10% from CCSD(T), so its second order isn't enough there."]}, "run_times": ["a free atom's levels in PySCF, in r²SCAN and then Hartree–Fock, to choose its frozen core, 2 runs (1 atoms): 7 to 10 s each on 16 vCPUs (AMD EPYC).", "all-electron runs of a free atom in PySCF: a search of its configurations in r²SCAN, and then LDA, PBE0, ωB97M-V, Hartree–Fock, MP2 and CCSD(T), 2 runs (1 atoms): 27 to 421 s each on 16 vCPUs (AMD EPYC).", "all-electron runs of the pair at each distance in PySCF: a search of its configurations in r²SCAN, and then LDA, PBE0, ωB97M-V, Hartree–Fock, MP2 and CCSD(T) (2 atoms): 12,962 s on 32 vCPUs (Intel Xeon).", "a search of the pair's configurations, in all-electron Hartree–Fock in PySCF (2 atoms): 2,689 s on 32 vCPUs (Intel Xeon).", "all-electron runs of a free atom in PySCF, from each high-spin filling of its s and d orbitals: r²SCAN, LDA, PBE0, ωB97M-V, Hartree–Fock, MP2 and CCSD(T), 2 runs (1 atoms): 72 to 360 s each on 16 vCPUs (AMD EPYC).", "all-electron r²SCAN single points without spin in PySCF, of the pair and its atoms (2 atoms): 261 s on 16 vCPUs (AMD EPYC)."]}